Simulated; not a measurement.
{"material": "amorphous SiO₂/largely crystalline HfO₂ with an oxide layer of 75% Rb and 25% Ti", "family": "dipole layers between amorphous silica and largely crystalline hafnia", "design": {"dopant": "Ti", "codopant": "Rb", "share": 75}, "added_cations_1e14_per_cm2": {"Rb": 5.44, "Ti": 1.81}, "method": "Learned potentials made this structure. NEP89 quenched the two films, and PET-MAD relaxed them, and then, with every mass set to 25 u, melted the middle of the stack at 5000 K, held it at 3200 K for 4.5 ps, cooled it to 1400 K in 9 ps and then to 100 K, and relaxed it. r²SCAN at 500 eV (PAW, Γ point, dipole correction) then relaxed it for up to 12 steps, towards 0.12 eV/Å. Atoms tagged 0 stayed where the potentials put them, and those tagged 2 moved as one body. The undoped stacks' and crystalline oxides' values were calculated beforehand in the DFT code, with the same PAW files. A threshold shift is the vacuum step of a blank, which is the same stack with a layer of HfO₂, less this stack's.", "check_against_measurements": "This method missed its check: for six elements, differences between mean shifts were 0.32 V off, where 0.25 was allowed and predicting no change gives 0.44. That supports a large change's direction, and not its size. The other quantities are unchecked. No measured shift was compared for Rb. Measured with Ti alone, in other stacks: about +0.25 V for 1 nm of its oxide (Maeng et al., Applied Physics Letters 96, 082905, 2010).", "limits": "There is no silicon channel, gate metal or fixed charge, and the layer was put at the interface by hand. The potentials have no explicit long-range electrostatics. PET-MAD's energies favour large dipoles more than r²SCAN's do, so it probably exaggerates differences between layers. The slab's free faces can set its gap. The melt's height is fixed by an assumed volume for each oxide, which the added thickness mostly repeats.", "note": "This is one small glass. Its step scatters from glass to glass by 0.6 to 1.2 V, depending on the layer, so only the mean of many is a prediction. A state's shares are as the DFT code divides it among the atoms, and another division would give other shares.", "zero_of_the_shifts": "The blank only adds HfO₂ to HfO₂, which should shift nothing, yet its vacuum step lies 0.26 ± 0.05 V from that of the stack with no layer, for an unknown cause. So the zero of these shifts is unsure by about that much, and those from the blank were mostly more negative than the measured ones.", "threshold_shift_of_all_cells_V": {"mean": -1.564, "standard_error": 0.106, "cells": 126, "mean_from_the_stack_with_no_layer": -1.302}, "r2SCAN": {"vacuum_step_hafnia_less_silica_eV": 0.38, "slab_gap_eV": 3.519, "highest_filled_state_shares": {"Si": 0.0, "O": 0.95, "Hf": 0.05, "Rb": 0.0, "Ti": 0.0}, "lowest_empty_state_shares": {"Si": 0.05, "O": 0.36, "Hf": 0.05, "Rb": 0.07, "Ti": 0.47}, "threshold_shift_V": -2.472, "largest_force_left_eV_per_angstrom": 0.116, "dopants": {"Rb": {"effective_coordination_number": 6.12, "oxygen_bond_angstrom": 2.897, "share_of_its_oxygens_on_Si": 0.56, "share_of_its_oxygens_on_Hf": 0.56}, "Ti": {"effective_coordination_number": 3.62, "oxygen_bond_angstrom": 1.842, "share_of_its_oxygens_on_Si": 0.11, "share_of_its_oxygens_on_Hf": 0.89}}, "Si_O_Si_bridges": 44, "oxygens_on_one_Si": 8, "O_O_bonds": 0}, "structure_from_the_learned_potentials": {"cell_angstrom": [10.5, 10.5, 29.0], "elements": "Si O Si Si Si O O O O Si O O Si O O O O O Si O O Si O O Si Si O Si O Si O O O O Si O O Si O Si O O O Si Si O Si Si Si O Si O O O Si O O O O O O O O Si O O O O O Si O O O Hf Hf Hf Hf Hf Hf O Hf O Hf O O O O O Hf Hf O O O O Hf O O O Hf O O O O O Hf O O O O Hf Hf Hf Hf O O O O O O O O Hf O Hf O O O Hf O O O O Hf O O O O Hf O Hf O O Hf O O Rb Ti O O O Ti O Rb Rb Rb O Rb O Rb", "tags": "111101100011101111100011001001100010010001111001001111000110010000110111121221211111212122211222211112121211212212112211112112211122112222221222111111111111111", "positions_angstrom": [[8.79, 8.649, 11.932], [8.916, 10.285, 11.951], [6.012, 7.666, 11.401], [2.288, 7.319, 9.38], [8.864, 7.868, 6.214], [10.288, 1.982, 11.649], [1.613, 6.11, 10.271], [5.533, 2.681, 6.551], [7.373, 4.471, 5.911], [2.384, 2.802, 8.767], [4.55, 8.151, 11.816], [9.287, 3.911, 10.183], [4.947, 4.958, 11.558], [10.433, 10.126, 8.442], [4.31, 9.963, 10.143], [8.744, 1.175, 9.657], [8.944, 8.181, 10.336], [3.335, 1.818, 9.618], [7.919, 7.484, 9.274], [9.747, 3.645, 5.262], [7.304, 3.575, 8.355], [9.928, 2.061, 5.642], [5.956, 6.136, 12.031], [9.708, 8.02, 13.03], [4.35, 5.27, 8.671], [6.373, 3.944, 7.062], [2.335, 8.49, 10.474], [0.784, 9.171, 7.43], [3.167, 4.187, 8.552], [1.815, 5.651, 11.84], [0.896, 4.261, 11.869], [6.188, 0.344, 5.532], [8.029, 0.079, 7.378], [1.421, 7.861, 8.115], [0.146, 3.321, 10.806], [2.064, 2.247, 7.303], [4.922, 0.519, 7.885], [6.136, 2.087, 11.898], [10.311, 8.581, 6.293], [8.949, 4.845, 6.044], [3.718, 6.763, 8.75], [1.359, 6.481, 13.092], [8.128, 1.758, 16.206], [8.526, 4.512, 8.891], [4.632, 0.842, 9.458], [1.906, 10.106, 6.747], [2.13, 1.106, 6.17], [8.897, 1.215, 11.258], [5.07, 1.144, 6.385], [5.334, 5.141, 7.402], [3.445, 9.294, 11.356], [7.189, 8.359, 12.263], [5.759, 1.544, 10.408], [7.988, 5.888, 9.504], [7.746, 10.481, 5.772], [3.649, 1.097, 5.586], [9.071, 6.394, 5.539], [5.18, 4.9, 9.977], [5.471, 3.561, 12.125], [9.815, 1.931, 7.271], [0.899, 1.515, 5.171], [2.938, 10.146, 12.551], [9.45, 4.824, 7.601], [9.256, 0.728, 8.21], [8.181, 7.773, 7.699], [7.981, 8.925, 5.332], [3.395, 5.151, 11.981], [7.762, 2.182, 11.89], [8.751, 1.072, 5.055], [7.198, 9.875, 16.93], [6.408, 7.814, 9.828], [1.03, 2.947, 9.554], [1.768, 1.067, 20.3], [7.02, 9.096, 23.516], [3.286, 4.953, 19.815], [8.77, 6.512, 22.417], [5.267, 1.26, 22.414], [5.171, 1.972, 18.35], [5.268, 6.509, 22.418], [9.211, 3.863, 19.589], [7.286, 4.883, 19.742], [9.069, 4.169, 16.868], [7.622, 5.292, 16.052], [1.955, 8.89, 18.716], [1.766, 10.391, 23.886], [8.883, 1.291, 20.345], [0.023, 5.103, 21.938], [1.798, 6.337, 20.385], [0.019, 9.098, 23.517], [1.768, 6.51, 22.422], [0.015, 10.352, 21.933], [1.377, 3.905, 19.589], [8.747, 9.356, 16.976], [3.516, 10.347, 21.931], [0.019, 3.846, 23.519], [7.02, 2.373, 22.127], [1.766, 2.696, 23.942], [1.211, 5.998, 15.817], [8.687, 7.795, 18.309], [5.022, 2.238, 16.308], [8.734, 6.3, 20.314], [8.77, 7.947, 23.944], [3.697, 0.631, 18.126], [5.268, 10.388, 23.887], [5.069, 7.037, 17.868], [0.02, 7.629, 22.127], [6.902, 3.283, 18.52], [4.016, 3.394, 18.936], [8.766, 10.389, 23.891], [3.156, 10.087, 19.662], [8.77, 1.261, 22.416], [3.519, 9.096, 23.515], [6.564, 9.894, 19.922], [1.768, 7.95, 23.945], [6.551, 10.316, 15.529], [3.188, 6.041, 18.135], [7.02, 10.346, 21.931], [3.518, 7.622, 22.129], [5.328, 5.822, 19.862], [7.52, 6.092, 18.118], [4.897, 8.833, 19.681], [6.477, 1.957, 15.096], [0.018, 2.38, 22.124], [0.084, 2.124, 19.835], [0.935, 8.453, 15.631], [7.019, 7.623, 22.128], [8.765, 5.138, 23.888], [1.884, 7.504, 17.264], [8.257, 8.885, 19.799], [6.567, 8.478, 17.581], [5.268, 2.696, 23.941], [3.515, 5.095, 21.935], [0.071, 5.465, 19.798], [5.337, 1.062, 20.278], [7.016, 5.097, 21.933], [3.518, 2.373, 22.128], [5.266, 5.138, 23.891], [3.517, 3.845, 23.518], [8.77, 2.697, 23.944], [1.766, 1.262, 22.413], [8.954, 6.471, 15.189], [5.269, 7.948, 23.942], [7.019, 3.844, 23.516], [1.768, 5.139, 23.898], [10.317, 1.9, 17.907], [8.518, 5.16, 12.659], [8.652, 2.674, 17.685], [0.001, 6.851, 18.272], [7.082, 3.863, 14.766], [5.714, 1.336, 13.244], [0.298, 7.02, 14.696], [3.77, 8.07, 16.762], [5.334, 8.013, 14.492], [2.854, 2.222, 12.631], [9.865, 0.033, 14.818], [6.807, 0.441, 18.147], [1.966, 3.526, 16.804], [5.734, 6.035, 16.32], [3.263, 10.438, 15.529]]}, "structure_after_r2SCAN": {"cell_angstrom": [10.5, 10.5, 29.0], "elements": "Si O Si Si Si O O O O Si O O Si O O O O O Si O O Si O O Si Si O Si O Si O O O O Si O O Si O Si O O O Si Si O Si Si Si O Si O O O Si O O O O O O O O Si O O O O O Si O O O Hf Hf Hf Hf Hf Hf O Hf O Hf O O O O O Hf Hf O O O O Hf O O O Hf O O O O O Hf O O O O Hf Hf Hf Hf O O O O O O O O Hf O Hf O O O Hf O O O O Hf O O O O Hf O Hf O O Hf O O Rb Ti O O O Ti O Rb Rb Rb O Rb O Rb", "tags": "111101100011101111100011001001100010010001111001001111000110010000110111121221211111212122211222211112121211212212112211112112211122112222221222111111111111111", "positions_angstrom": [[8.746, 8.596, 11.947], [9.093, 10.213, 11.977], [5.97, 7.744, 11.362], [2.339, 7.409, 9.374], [8.864, 7.868, 6.214], [10.323, 2.003, 11.654], [1.692, 6.278, 10.359], [5.533, 2.681, 6.551], [7.373, 4.471, 5.911], [2.384, 2.802, 8.767], [4.469, 8.128, 11.777], [9.295, 3.927, 10.185], [5.004, 4.975, 11.541], [10.433, 10.126, 8.442], [4.56, 10.127, 10.35], [8.782, 1.14, 9.68], [8.905, 8.164, 10.335], [3.306, 1.782, 9.607], [7.884, 7.482, 9.27], [9.747, 3.645, 5.262], [7.304, 3.575, 8.355], [9.928, 2.061, 5.642], [5.993, 6.193, 11.966], [9.521, 7.772, 13.033], [4.35, 5.27, 8.671], [6.373, 3.944, 7.062], [2.463, 8.736, 10.251], [0.784, 9.171, 7.43], [3.167, 4.187, 8.552], [1.877, 5.683, 11.873], [0.952, 4.296, 11.821], [6.188, 0.344, 5.532], [8.029, 0.079, 7.378], [1.421, 7.861, 8.115], [0.167, 3.338, 10.801], [2.064, 2.247, 7.303], [4.922, 0.519, 7.885], [6.165, 2.109, 11.781], [10.311, 8.581, 6.293], [8.949, 4.845, 6.044], [3.718, 6.763, 8.75], [1.413, 6.499, 13.126], [8.019, 1.289, 15.985], [8.522, 4.516, 8.894], [4.686, 0.923, 9.455], [1.906, 10.106, 6.747], [2.13, 1.106, 6.17], [8.976, 1.148, 11.286], [5.07, 1.144, 6.385], [5.334, 5.141, 7.402], [3.484, 9.388, 11.343], [7.108, 8.52, 12.19], [5.828, 1.8, 10.21], [7.95, 5.885, 9.484], [7.746, 10.481, 5.772], [3.649, 1.097, 5.586], [9.071, 6.394, 5.539], [5.191, 4.892, 9.959], [5.612, 3.615, 12.109], [9.815, 1.931, 7.271], [0.899, 1.515, 5.171], [2.836, 10.166, 12.52], [9.45, 4.824, 7.601], [9.256, 0.728, 8.21], [8.181, 7.773, 7.699], [7.981, 8.925, 5.332], [3.454, 5.145, 11.993], [7.79, 2.063, 11.892], [8.751, 1.072, 5.055], [7.052, 9.345, 16.544], [6.367, 7.832, 9.78], [1.015, 2.964, 9.523], [1.695, 0.427, 20.1], [6.938, 8.404, 23.333], [3.197, 4.327, 19.655], [8.688, 5.82, 22.234], [5.185, 0.568, 22.231], [5.098, 1.385, 18.135], [5.186, 5.818, 22.235], [9.104, 3.174, 19.396], [7.183, 4.314, 19.583], [9.009, 3.661, 16.696], [7.461, 4.767, 15.99], [2.023, 8.265, 18.744], [1.685, 9.699, 23.702], [8.74, 0.54, 20.114], [-0.059, 4.411, 21.754], [1.686, 5.673, 20.192], [-0.063, 8.407, 23.333], [1.686, 5.818, 22.238], [-0.067, 9.661, 21.749], [1.274, 3.258, 19.371], [8.64, 8.977, 16.562], [3.434, 9.656, 21.747], [-0.063, 3.155, 23.335], [6.938, 1.681, 21.943], [1.684, 2.005, 23.759], [1.11, 5.535, 15.647], [8.674, 7.239, 17.647], [4.912, 1.765, 16.094], [8.649, 5.575, 20.192], [8.688, 7.256, 23.76], [3.604, 0.079, 17.907], [5.186, 9.697, 23.704], [5.039, 6.531, 17.78], [-0.062, 6.937, 21.943], [6.811, 2.736, 18.282], [3.951, 2.785, 18.774], [8.684, 9.697, 23.708], [3.235, 9.565, 19.526], [8.688, 0.569, 22.233], [3.437, 8.404, 23.332], [6.724, 9.372, 19.697], [1.686, 7.258, 23.762], [6.364, 9.898, 15.193], [3.153, 5.466, 18.003], [6.938, 9.654, 21.748], [3.436, 6.931, 21.946], [5.239, 5.232, 19.754], [7.402, 5.581, 17.986], [5.072, 8.26, 19.339], [6.375, 1.512, 14.888], [-0.064, 1.689, 21.94], [-0.024, 1.449, 19.641], [0.816, 8.028, 15.764], [6.938, 6.931, 21.944], [8.684, 4.447, 23.705], [1.866, 6.952, 17.289], [8.18, 8.148, 19.256], [6.52, 7.835, 16.942], [5.187, 2.005, 23.758], [3.433, 4.404, 21.752], [-0.045, 4.824, 19.609], [5.226, 0.404, 20.05], [6.934, 4.405, 21.75], [3.436, 1.682, 21.944], [5.184, 4.446, 23.707], [3.435, 3.153, 23.335], [8.688, 2.006, 23.761], [1.684, 0.57, 22.23], [8.795, 6.19, 15.43], [5.187, 7.256, 23.758], [6.937, 3.153, 23.333], [1.686, 4.448, 23.714], [10.215, 1.297, 17.701], [8.444, 5.024, 12.685], [8.576, 2.161, 17.493], [-0.079, 6.251, 18.09], [7.026, 3.428, 14.592], [5.587, 1.217, 12.961], [0.205, 6.705, 14.731], [3.696, 7.523, 16.664], [5.176, 7.372, 14.438], [2.896, 2.246, 12.912], [10.115, -0.129, 14.904], [6.667, -0.183, 17.841], [1.955, 3.008, 16.654], [5.561, 5.372, 16.242], [3.234, 9.874, 15.366]]}, "run_times": ["melt and quench of 2 cells with the learned potential PET-MAD, 64 runs (159 atoms): 2,963 to 5,869 s each on 4 vCPUs (AMD EPYC, Intel Xeon).", "r²SCAN relaxation, 126 runs (159 atoms): 98 to 1,283 s each on 16 vCPUs (AMD EPYC, Intel Xeon).", "HSE06 single point, 4 runs (159 atoms): 597 to 708 s each on 16 vCPUs (AMD EPYC)."]}